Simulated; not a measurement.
{"formula": "Sc2ReSi2", "space_group": "P4/mbm", "property": "optical response and colour of a metal", "method": {"name": "r²SCAN", "program": "dft", "known_error": "In our tests on 21 metals, its reflectance near 633 nm missed the measured one by 4 percentage points in the median, but by 19 to 28 in copper, TiN and AuAl₂, and in an earlier test by 38 in VN."}, "notes": ["The spectrum is that of independent particles, without local fields or spin–orbit coupling. The free electrons' damping isn't calculated, but taken as 0.1 eV. The transitions between bands are smeared by 0.1 eV, and their lifetimes, which would smooth peaks and dips, are left out.", "A reflectance is a flat surface's at normal incidence, and the colour is that of its mirror reflection in daylight. They and ε are means over polarisations. The film is free-standing and has that mean ε, and the sunlight is AM1.5G. The sphere is far smaller than the wavelength, and a value for a range is a mean over photon energy. The dip is the lowest clear local minimum from 390 to 750 nm, and its place is only rough.", "The lowest plasmon is taken as the first energy at which ε₁ rises through zero with an ε₂ under 2, or under 5 if that zero is sharp. The strongest peak of energy loss can lie far higher. Over 8 eV ε₁ often grazes zero, so the plasmon can be many eV wide, and another zero could have counted. Its energy hasn't been tested against measurement."], "values": {"unscreened_plasma_energy_of_free_electrons_eV": 3.34, "least_unscreened_plasma_energy_over_polarisations_eV": 3.29, "polarisation_of_plasmon_and_onset": "none, as they are those of the mean ε", "lowest_plasmon_eV": 18.43, "interband_onset_eV": null, "reflectance_percent": {"450 nm": 53, "550 nm": 46, "633 nm": 48, "650 nm": 48}, "permittivity_at_633_nm": {"ε1": 5.2, "ε2": 16}, "dip_in_reflectance": {"wavelength_nm": 540, "reflectance_percent": 46}, "interband_ε2": {"0.5 eV": 26, "0.75 eV": 21, "1 eV": 30, "1.25 eV": 27, "1.5 eV": 24, "2 eV": 16, "3 eV": 13, "5 eV": 8.3}, "colour_CIELAB": {"L*": 74, "a*": 3, "b*": -4, "C*": 5}, "sunlight_absorbed_by_an_opaque_piece_percent": 48, "daylight_through_a_10_nm_film_percent": 26, "width_of_hyperbolic_range_eV": 0.0, "absorption_of_a_small_sphere_in_water_um2_per_um3": {"400 to 700 nm": 14, "700 to 1350 nm": 5.0}, "mean_interband_ε2_from_800_to_2500_nm": 26}, "structure": {"cell": {"a": 6.529, "c": 3.878}, "sites": [["Sc", "4g", 0.176, 0.676, 0], ["Re", "2b", 0, 0, 0.5], ["Si", "4h", 0.3704, 0.8704, 0.5]], "relaxed_in": "r²SCAN", "starting_structure": "a calculated one from the Alexandria database"}, "ground_state": {"method": "r²SCAN", "program": "dft", "energy_above_hull_meV_per_atom": 6, "magnetic_order": "none"}, "notes_on_the_results": {"notes": ["The free electrons' plasma energy is 3.34 eV (3.4 across c and 3.3 along c). The mean ε₁ first rises through zero at 0.62 eV, but with an ε₂ of 28 that is too damped to count as a plasmon. The lowest zero that is sharp, or has little loss, is the plasmon at 18.43 eV.", "Up to 8 eV, the mean ε₂ of the transitions between bands has local peaks of 30 at 1.0 eV, 21 at 2.6 eV and 12 at 5.8 eV. It is already over 1 at 0.3 eV, the lowest energy that is looked at, so no onset is given. A clear window, in which it stays under 1 just above the plasmon, is looked for only where the plasmon lies under 5 eV.", "At 633 nm, by axis, ε is 9.1 + 17i across c and −2.6 + 15i along c. Depending on the polarisation, it reflects 46% across c and 53% along c, a contrast of 7 points.", "The absorption of a small sphere of it in water has no strong, clear peak between 0.5 and 5 eV, but rises to 45 μm² per μm³ by 5 eV. The sphere's plasmon needs ε₁ near −3.5 and a small ε₂.", "From 3.20 eV to 4.17 eV, ε₁ is negative for one polarisation and positive for another, and that is the widest of several such stretches. But to count as hyperbolic it has to be larger in size than ε₂ in both, and no such range is 0.05 eV wide. Within that stretch it comes nearest at 3.40 eV, where ε is −3.0 + 14i across c and 2.8 + 8.6i along c."]}, "run_times": {"this_property": ["r²SCAN single point with independent-particle optics (10 atoms, 350 k-points, 175-point k-mesh for the optics, 126 bands, k·p interpolation between the k-points): 73 s on 4 vCPUs (Intel Xeon)."]}}